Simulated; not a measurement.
{"series": "added X (13.1 per nm², or 2 for each (1×1) cell of the unreconstructed face), on bare Si₀.₅Ge₀.₅(100), with buckled dimers (p(2×2))", "what_changes": "the halogen X", "about": "These values are gathered from the members' own records, and the series may have further members that aren't given here. A pair of members is compared in the methods that have both. The methods disagree on it if two put it in opposite orders, each by more than any stated margin, and it's otherwise too close to tell if one is within that margin. Signs are counted likewise. A percentage is null where the mean size is within the margin. Agreement between methods doesn't show that they're right.", "quantities": [{"quantity": "the mean energy of 1/2 X₂(g) → X(surface), in eV", "methods_and_checks": ["r²SCAN+rVV10, on the lowest structures that a search on learned potentials and DFT's relaxations found. A mean or a change counts from the starting surface. RPBE, rev-vdW-DF2 and HSE06 are single points on the r²SCAN+rVV10 structures and lattice, and of those only rev-vdW-DF2 has dispersion. The cell keeps the untreated lattice, so a modified layer can be strained. Energies have no zero-point, thermal or spin–orbit terms, and none is a barrier. Against measurements, r²SCAN+rVV10 overbound atoms on metals by a mean 12% of their bonds (28% for halogens), where RPBE erred by 5%, and its shifts of levels were off by 38%. Both missed our marks. No binding energy was checked on a semiconductor."], "members": [{"member": "F", "note": "Back bonds broken in the cell: 13. Added atoms that lie beneath a neighbour: 0. Atoms other than H, N, O, S and halogens that lie over 1.2 Å from the starting places that they best match: 4 Ge (up to 5.1 Å) and 5 Si (up to 3.9 Å; 4 lifted by over 1.5 Å, and at most 3.5). With so many moved, another matching of the atoms could give far fewer broken and new bonds. New bonds among the surface's own atoms: 4 Ge–Si and 5 Ge–Ge.", "r²SCAN+rVV10": -4.48, "RPBE": -4.02, "rev-vdW-DF2": -4.21, "HSE06": -4.37}, {"member": "Cl", "note": "Back bonds broken in the cell: 13. Added atoms that lie beneath a neighbour: 0. Atoms other than H, N, O, S and halogens that lie over 1.2 Å from the starting places that they best match: 4 Ge (up to 5.1 Å) and 5 Si (up to 4.1 Å; 4 lifted by over 1.5 Å, and at most 3.8). With so many moved, another matching of the atoms could give far fewer broken and new bonds. New bonds among the surface's own atoms: 4 Ge–Si and 5 Ge–Ge.", "r²SCAN+rVV10": -2.15, "RPBE": -1.6, "rev-vdW-DF2": -1.94, "HSE06": -1.9}, {"member": "Br", "note": "Back bonds broken in the cell: 9. Added atoms that lie beneath a neighbour: 0. Atoms other than H, N, O, S and halogens that lie over 1.2 Å from the starting places that they best match: 3 Ge (up to 4.6 Å) and 3 Si (up to 6.2 Å; 2 lifted by over 1.5 Å, and at most 4.5). New bonds among the surface's own atoms: 3 Ge–Ge, 1 Ge–Si and 1 Si–Si.", "r²SCAN+rVV10": -1.65, "RPBE": -1.11, "rev-vdW-DF2": -1.48, "HSE06": -1.4}], "agreement": {"margin": 0.03, "all methods": {"on_each_member's_sign": {"agree": 3, "disagree": 0}, "on_each_pair's_order": {"agree": 3, "disagree": 0}}, "RPBE against r²SCAN+rVV10": {"on_each_member's_sign": {"agree": 3, "disagree": 0}, "on_each_pair's_order": {"agree": 3, "disagree": 0}, "mean_difference": 0.517, "mean_absolute_difference_as_percent_of_the_mean_size": 18.7, "mean_absolute_difference_in_changes_between_members_as_percent_of_their_mean_size": 3.2}, "rev-vdW-DF2 against r²SCAN+rVV10": {"on_each_member's_sign": {"agree": 3, "disagree": 0}, "on_each_pair's_order": {"agree": 3, "disagree": 0}, "mean_difference": 0.217, "mean_absolute_difference_as_percent_of_the_mean_size": 7.9, "mean_absolute_difference_in_changes_between_members_as_percent_of_their_mean_size": 3.5}, "HSE06 against r²SCAN+rVV10": {"on_each_member's_sign": {"agree": 3, "disagree": 0}, "on_each_pair's_order": {"agree": 3, "disagree": 0}, "mean_difference": 0.203, "mean_absolute_difference_as_percent_of_the_mean_size": 7.4, "mean_absolute_difference_in_changes_between_members_as_percent_of_their_mean_size": 4.9}}}, {"quantity": "the rise of the vacuum level over the slab's inside, in eV", "methods_and_checks": ["r²SCAN+rVV10, on the lowest structures that a search on learned potentials and DFT's relaxations found. A mean or a change counts from the starting surface. RPBE, rev-vdW-DF2 and HSE06 are single points on the r²SCAN+rVV10 structures and lattice, and of those only rev-vdW-DF2 has dispersion. The cell keeps the untreated lattice, so a modified layer can be strained. Energies have no zero-point, thermal or spin–orbit terms, and none is a barrier. Against measurements, r²SCAN+rVV10 overbound atoms on metals by a mean 12% of their bonds (28% for halogens), where RPBE erred by 5%, and its shifts of levels were off by 38%. Both missed our marks. No binding energy was checked on a semiconductor. A rebuilt layer's shift of levels depends on the structure that its search ended in, which all the methods share. In 76 such layers a second search moved it by a mean 22% (0.24 eV) in r²SCAN+rVV10, and by up to 2 eV, with a change of sign. It moved 78 plain overlayers' shifts by a mean 4%, and seven of those by 0.05 to 0.5 eV."], "members": [{"member": "F", "r²SCAN+rVV10": 1.14, "RPBE": 1.18, "rev-vdW-DF2": 1.24, "HSE06": 1.31}, {"member": "Cl", "r²SCAN+rVV10": 0.61, "RPBE": 0.68, "rev-vdW-DF2": 0.71, "HSE06": 0.74}, {"member": "Br", "r²SCAN+rVV10": 0.7, "RPBE": 0.72, "rev-vdW-DF2": 0.74, "HSE06": 0.83}], "agreement": {"margin": 0.03, "all methods": {"on_each_member's_sign": {"agree": 3, "disagree": 0}, "on_each_pair's_order": {"agree": 2, "disagree": 0, "too_close_to_tell": 1}}, "RPBE against r²SCAN+rVV10": {"on_each_member's_sign": {"agree": 3, "disagree": 0}, "on_each_pair's_order": {"agree": 3, "disagree": 0}, "mean_difference": 0.0433, "mean_absolute_difference_as_percent_of_the_mean_size": 5.3, "mean_absolute_difference_in_changes_between_members_as_percent_of_their_mean_size": 9.4}, "rev-vdW-DF2 against r²SCAN+rVV10": {"on_each_member's_sign": {"agree": 3, "disagree": 0}, "on_each_pair's_order": {"agree": 2, "disagree": 0, "too_close_to_tell": 1}, "mean_difference": 0.08, "mean_absolute_difference_as_percent_of_the_mean_size": 9.8, "mean_absolute_difference_in_changes_between_members_as_percent_of_their_mean_size": 11.3}, "HSE06 against r²SCAN+rVV10": {"on_each_member's_sign": {"agree": 3, "disagree": 0}, "on_each_pair's_order": {"agree": 3, "disagree": 0}, "mean_difference": 0.143, "mean_absolute_difference_as_percent_of_the_mean_size": 17.6, "mean_absolute_difference_in_changes_between_members_as_percent_of_their_mean_size": 7.5}}}, {"quantity": "the energy to take off SiX₃(g), in eV", "methods_and_checks": ["r²SCAN+rVV10. Each value is one local removal from the lowest structure that a search found, with ligands from within 5 Å. What stays behind was only relaxed, so a value is an upper bound, and can jump by several eV between members with the atom that was within reach and how well its hole heals. All the methods share those structures, so their agreement doesn't make such a jump a trend in etching. None has been checked against a measurement. RPBE, rev-vdW-DF2 and HSE06 are single points on the r²SCAN+rVV10 structures and lattice, and of those only rev-vdW-DF2 has dispersion. The cell keeps the untreated lattice, so a modified layer can be strained. Energies have no zero-point, thermal or spin–orbit terms, and none is a barrier."], "members": [{"member": "F", "note": "Bonds cut: 1 Ge–Si. It had 3 of its 3 ligands already.", "r²SCAN+rVV10": 3.03, "RPBE": 2.36, "rev-vdW-DF2": 2.86, "HSE06": 2.77}, {"member": "Cl", "note": "Bonds cut: 1 Ge–Si. It had 3 of its 3 ligands already.", "r²SCAN+rVV10": 1.85, "RPBE": -0.38, "rev-vdW-DF2": 1.68, "HSE06": 0.92}, {"member": "Br", "note": "Bonds cut: 1 Ge–Si. It had 3 of its 3 ligands already.", "r²SCAN+rVV10": 2.38, "RPBE": 0.96, "rev-vdW-DF2": 2.27, "HSE06": 1.7}], "agreement": {"margin": 0.03, "all methods": {"on_each_member's_sign": {"agree": 2, "disagree": 1}, "on_each_pair's_order": {"agree": 3, "disagree": 0}}, "RPBE against r²SCAN+rVV10": {"on_each_member's_sign": {"agree": 2, "disagree": 1}, "on_each_pair's_order": {"agree": 3, "disagree": 0}, "mean_difference": -1.44, "mean_absolute_difference_as_percent_of_the_mean_size": 59.5, "mean_absolute_difference_in_changes_between_members_as_percent_of_their_mean_size": 132.2}, "rev-vdW-DF2 against r²SCAN+rVV10": {"on_each_member's_sign": {"agree": 3, "disagree": 0}, "on_each_pair's_order": {"agree": 3, "disagree": 0}, "mean_difference": -0.15, "mean_absolute_difference_as_percent_of_the_mean_size": 6.2, "mean_absolute_difference_in_changes_between_members_as_percent_of_their_mean_size": 5.1}, "HSE06 against r²SCAN+rVV10": {"on_each_member's_sign": {"agree": 3, "disagree": 0}, "on_each_pair's_order": {"agree": 3, "disagree": 0}, "mean_difference": -0.623, "mean_absolute_difference_as_percent_of_the_mean_size": 25.8, "mean_absolute_difference_in_changes_between_members_as_percent_of_their_mean_size": 56.8}}}, {"quantity": "the energy to take off SiX₄(g), in eV", "methods_and_checks": ["r²SCAN+rVV10. Each value is one local removal from the lowest structure that a search found, with ligands from within 5 Å. What stays behind was only relaxed, so a value is an upper bound, and can jump by several eV between members with the atom that was within reach and how well its hole heals. All the methods share those structures, so their agreement doesn't make such a jump a trend in etching. None has been checked against a measurement. RPBE, rev-vdW-DF2 and HSE06 are single points on the r²SCAN+rVV10 structures and lattice, and of those only rev-vdW-DF2 has dispersion. The cell keeps the untreated lattice, so a modified layer can be strained. Energies have no zero-point, thermal or spin–orbit terms, and none is a barrier."], "members": [{"member": "F", "note": "Bonds cut: 1 Ge–Si and 1 Si–F. It had 3 of its 4 ligands, and took 1 from other atoms.", "r²SCAN+rVV10": 1.84, "RPBE": 1.17, "rev-vdW-DF2": 1.76, "HSE06": 1.48}, {"member": "Cl", "note": "Bonds cut: 1 Ge–Si and 1 Si–Cl. It had 3 of its 4 ligands, and took 1 from other atoms.", "r²SCAN+rVV10": 1.03, "RPBE": -1.48, "rev-vdW-DF2": 0.61, "HSE06": -0.07}, {"member": "Br", "note": "Bonds cut: 1 Ge–Si and 1 Ge–Br. It had 3 of its 4 ligands, and took 1 from other atoms.", "r²SCAN+rVV10": 0.53, "RPBE": -1.29, "rev-vdW-DF2": 0.35, "HSE06": -0.5}], "agreement": {"margin": 0.03, "all methods": {"on_each_member's_sign": {"agree": 1, "disagree": 2}, "on_each_pair's_order": {"agree": 2, "disagree": 1}}, "RPBE against r²SCAN+rVV10": {"on_each_member's_sign": {"agree": 1, "disagree": 2}, "on_each_pair's_order": {"agree": 2, "disagree": 1}, "mean_difference": -1.67, "mean_absolute_difference_as_percent_of_the_mean_size": 147.1, "mean_absolute_difference_in_changes_between_members_as_percent_of_their_mean_size": 140.5}, "rev-vdW-DF2 against r²SCAN+rVV10": {"on_each_member's_sign": {"agree": 3, "disagree": 0}, "on_each_pair's_order": {"agree": 3, "disagree": 0}, "mean_difference": -0.227, "mean_absolute_difference_as_percent_of_the_mean_size": 20.0, "mean_absolute_difference_in_changes_between_members_as_percent_of_their_mean_size": 26.0}, "HSE06 against r²SCAN+rVV10": {"on_each_member's_sign": {"agree": 1, "disagree": 2}, "on_each_pair's_order": {"agree": 3, "disagree": 0}, "mean_difference": -0.83, "mean_absolute_difference_as_percent_of_the_mean_size": 73.2, "mean_absolute_difference_in_changes_between_members_as_percent_of_their_mean_size": 56.5}}}, {"quantity": "the energy to take off GeX₄(g), in eV", "methods_and_checks": ["r²SCAN+rVV10. Each value is one local removal from the lowest structure that a search found, with ligands from within 5 Å. What stays behind was only relaxed, so a value is an upper bound, and can jump by several eV between members with the atom that was within reach and how well its hole heals. All the methods share those structures, so their agreement doesn't make such a jump a trend in etching. None has been checked against a measurement. RPBE, rev-vdW-DF2 and HSE06 are single points on the r²SCAN+rVV10 structures and lattice, and of those only rev-vdW-DF2 has dispersion. The cell keeps the untreated lattice, so a modified layer can be strained. Energies have no zero-point, thermal or spin–orbit terms, and none is a barrier."], "members": [{"member": "F", "note": "Bonds cut: 3 Ge–Si, 1 Ge–Ge and 4 Si–F. It had none of its 4 ligands, and took 4 from other atoms.", "r²SCAN+rVV10": 6.12, "RPBE": 5.02, "rev-vdW-DF2": 5.78, "HSE06": 5.67}, {"member": "Cl", "note": "Bonds cut: 3 Ge–Si, 1 Ge–Ge and 4 Si–Cl. It had none of its 4 ligands, and took 4 from other atoms.", "r²SCAN+rVV10": 3.18, "RPBE": 0.78, "rev-vdW-DF2": 3.06, "HSE06": 2.09}, {"member": "Br", "note": "Bonds cut: 1 Ge–Ge, 1 Ge–Si and 2 Si–Br. It had 2 of its 4 ligands, and took 2 from other atoms. With the rest in its lowest known form it would be 2.21 eV in r²SCAN+rVV10.", "r²SCAN+rVV10": 2.38, "RPBE": 0.38, "rev-vdW-DF2": 2.39, "HSE06": 1.33}], "agreement": {"margin": 0.03, "all methods": {"on_each_member's_sign": {"agree": 3, "disagree": 0}, "on_each_pair's_order": {"agree": 3, "disagree": 0}}, "RPBE against r²SCAN+rVV10": {"on_each_member's_sign": {"agree": 3, "disagree": 0}, "on_each_pair's_order": {"agree": 3, "disagree": 0}, "mean_difference": -1.83, "mean_absolute_difference_as_percent_of_the_mean_size": 47.1, "mean_absolute_difference_in_changes_between_members_as_percent_of_their_mean_size": 34.8}, "rev-vdW-DF2 against r²SCAN+rVV10": {"on_each_member's_sign": {"agree": 3, "disagree": 0}, "on_each_pair's_order": {"agree": 3, "disagree": 0}, "mean_difference": -0.15, "mean_absolute_difference_as_percent_of_the_mean_size": 4.0, "mean_absolute_difference_in_changes_between_members_as_percent_of_their_mean_size": 9.4}, "HSE06 against r²SCAN+rVV10": {"on_each_member's_sign": {"agree": 3, "disagree": 0}, "on_each_pair's_order": {"agree": 3, "disagree": 0}, "mean_difference": -0.863, "mean_absolute_difference_as_percent_of_the_mean_size": 22.2, "mean_absolute_difference_in_changes_between_members_as_percent_of_their_mean_size": 17.1}}}]}